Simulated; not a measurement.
{"formula": "BaAgScF6", "space_group": "P-31c", "property": "Seebeck coefficient against doping and temperature", "of": {"carriers": "holes"}, "method": {"name": "Boltzmann equation at a constant relaxation time, on r²SCAN's bands with spin–orbit coupling", "program": "The DFT code and BoltzTraP2 26.3.1", "known_error": "In our only tests with gaps over 1 eV in r²SCAN, on three oxides and TiCoSb, whose gaps reach 2.2 eV, it fell short of all 14 measured coefficients, typically by a third. Our checks add no k-points between the lines that a note describes, so a value can occasionally be off by several times what they show, above all where many bands cross near an edge, as in a supercell."}, "notes": ["Each mass is that of one parabolic band with as many holes and the same conductivity or Seebeck coefficient.", "The values without an axis are for grains of all orientations side by side.", "While one sign of carrier conducts, the coefficient depends on how the relaxation time changes with energy, and not on its length. The second set of values has scattering in proportion to the density of states, which in doped crystals missed measurements by more, nearly always falling short, and sometimes had the wrong sign.", "Doping only moves the Fermi level in the static crystal's bands, which is crude at 10²¹ per cm³. Phonon drag and polarons are left out, and whether the crystal can be so doped or so heated isn't calculated.", "The remaining notes are on the crystal's structure and ground state.", "r²SCAN puts Cu's and Ag's filled d levels too high, so such a compound's gap is typically 1 to 2 eV too narrow, and can close."], "caution": "Some of these results are doubtful; see the notes after them.", "values": {"net_doping_per_cm3": [1e+18, 1e+19, 1e+20, 1e+21], "seebeck_coefficient_microvolt_per_K": {"300 K": [847, 648, 450, 251], "600 K": [871, 672, 474, 273], "900 K": [874, 676, 477, 276]}, "seebeck_coefficient_with_scattering_by_density_of_states_microvolt_per_K": {"300 K": [844, 645, 447, 251], "600 K": [870, 672, 473, 273], "900 K": [873, 675, 476, 275]}, "seebeck_coefficient_by_axis_microvolt_per_K": {"a": {"300 K": [852, 654, 456, 257], "600 K": [875, 677, 478, 278], "900 K": [878, 679, 480, 279]}, "c": {"300 K": [829, 631, 432, 231], "600 K": [852, 654, 455, 254], "900 K": [860, 662, 463, 262]}}, "conductivity_over_relaxation_time_1e18_per_ohm_m_s": {"300 K": [0.00016, 0.0016, 0.016, 0.15], "600 K": [9e-05, 0.0009, 0.0089, 0.086], "900 K": [6.3e-05, 0.00063, 0.0063, 0.061]}, "conductivity_over_relaxation_time_by_axis_1e18_per_ohm_m_s": {"a": {"300 K": [0.00018, 0.0018, 0.018, 0.17], "600 K": [0.00011, 0.0011, 0.011, 0.1], "900 K": [7.7e-05, 0.00077, 0.0077, 0.074]}, "c": {"300 K": [0.00011, 0.0011, 0.011, 0.1], "600 K": [5.5e-05, 0.00055, 0.0054, 0.052], "900 K": [3.6e-05, 0.00036, 0.0036, 0.034]}}, "fermi_level_below_the_valence_band_top_eV": {"300 K": [-0.22, -0.16, -0.1, -0.04], "600 K": [-0.47, -0.36, -0.24, -0.11], "900 K": [-0.73, -0.55, -0.38, -0.19]}, "conductivity_mass_in_electron_masses": {"300 K": [180, 180, 180, 190], "600 K": [310, 310, 320, 330], "900 K": [450, 450, 450, 460]}, "seebeck_mass_in_electron_masses": {"300 K": [15, 15, 15, 15], "600 K": [9.3, 9.3, 9.2, 8.8], "900 K": [6.4, 6.4, 6.3, 6.0]}, "highest_power_factor_over_relaxation_time_1e10_W_per_m_K2_s": {"300 K": 0.93, "600 K": 0.64, "900 K": 0.46}, "doping_at_that_power_factor_per_cm3": {"300 K": 1e+21, "600 K": 1e+21, "900 K": 1e+21}, "seebeck_coefficient_at_that_power_factor_microvolt_per_K": {"300 K": 251, "600 K": 273, "900 K": 276}, "gap_of_these_bands_eV": 3.61}, "structure": {"cell": {"a": 5.916, "c": 10.698}, "sites": [["Ag", "2c", "1/3", "2/3", 0.25], ["Ba", "2b", 0, 0, 0], ["Sc", "2d", "2/3", "1/3", 0.25], ["F", "12i", 0.0542, 0.3837, 0.6423]], "relaxed_in": "r²SCAN", "starting_structure": "a calculated one from the Alexandria database"}, "ground_state": {"method": "r²SCAN", "program": "dft", "energy_above_hull_meV_per_atom": 68, "magnetic_order": "none"}, "notes_on_the_results": {"notes": ["The holes are so heavy that they may hop rather than move in bands, which the calculation assumes.", "The bands have a gap of 3.61 eV, against a gap of 3.70 eV without spin–orbit coupling.", "Within 0.3 eV of their top, the valence bands have maxima at Γ (one valley), at A (one valley, 0.01 eV lower), at Γ (one valley, 0.05 eV lower) and at A (one valley, 0.06 eV lower). Valleys with a barrier of under 15 meV between them count as one. Where two bands cross, the interpolation can make the crossing look like a valley.", "The sums count the calculated bands' states within 1.2 eV of the band edges, with BoltzTraP2's limit on the Fermi function's argument (fd._FD_XMAX) set to 60. For the second set, our script finds the mean squared velocity at each energy in bins of 0.005 meV, on up to eight randomly shifted k-meshes.", "BoltzTraP2 interpolated the bands from 228 k-points that symmetry leaves distinct, and misses further points near the edges by about 1 meV. The crystal's lattice planes lie up to 10.7 Å apart, so each k-point near a band edge was put on a line of 16 across the zone, at right angles to those planes. As a check, the sums were repeated with lines of half as many, and with a Fourier series that is smoother from one line to the next, each time with other random shifts. That changes the given tables of Seebeck coefficients and conductivities by 4% or less, with a coefficient's size taken as at least 86 μV/K and at most 500.", "The highest power factor is sought among the dopings of 10¹⁷ to 10²¹ per cm³ that give the coefficient the carriers' own sign, and leave the Fermi level within 0.5 eV of the gap. At 300, 600 and 900 K it is still rising at one of those limits."]}, "run_times": {"this_property": ["r²SCAN+SOC single point with band energies, 2 runs (18 atoms, 48 k-points): 17 s (bands at 24 k-points) and 31 s (bands at 33 k-points) on 16 vCPUs (Intel Xeon).", "r²SCAN+SOC single point with band energies (18 atoms, 48 k-points, bands at 197 k-points): 2.4 min on 16 vCPUs (Intel Xeon).", "BoltzTraP2, band interpolation and Boltzmann transport, 3 runs (18 atoms, 12 bands): from 7 s (116 irreducible k-points) to 8 s (228 irreducible k-points) on 4 vCPUs (AMD EPYC), summing to 23 s.", "BoltzTraP2, band interpolation and search for valleys (18 atoms, 12 bands, 37 irreducible k-points): 2 s on 4 vCPUs (Intel Xeon).", "Together these used 52 vCPU-minutes."]}}